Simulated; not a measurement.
{"formula": "Mg3Ru2PtSn3", "space_group": "P-62m", "property": "Mössbauer parameters", "of": {"nucleus": "99Ru"}, "method": {"name": "r²SCAN", "program": "dft", "known_error": "In our tests its isomer shifts missed 11 measured ones by 0.06 mm/s on average, of a range of 1.9."}, "notes": ["The parameters are for atoms at rest. Velocities are for the γ ray of 89.4 keV. The coupling is eQVzz, for the excited level's tabulated quadrupole moment Q of +231 mb (Stone, IAEA, INDC(NDS)-0833, 2021).", "The isomer shift is against Ru metal, from the density at the nucleus by a straight line that is fitted to the measured shifts of 11 sites. Four of those are complex ions, which we calculated in salts of our own choice. We haven't compared this nucleus's calculated couplings with measured ones.", "Spin–orbit coupling is left out, which can move the gradients at and beside Pt and Sn. In our tests it moved some heavy elements' by next to nothing, and Bi's in Bi₂Se₃ by over half."], "values": {"sites": {"Ru": {"isomer_shift_mm_per_s": -0.65, "quadrupole_coupling_mm_per_s": 0.52, "Vzz_1e21_V_per_m2": 6.7, "asymmetry": 0, "Vzz_axis": "along c"}}}, "structure": {"cell": {"a": 7.468, "c": 3.303}, "sites": [["Mg", "3f", 0.2738, 0, 0], ["Ru", "2c", "1/3", "2/3", 0], ["Pt", "1b", 0, 0, 0.5], ["Sn", "3g", 0.6167, 0, 0.5]], "relaxed_in": "r²SCAN", "starting_structure": "a calculated one from the Alexandria database"}, "ground_state": {"method": "r²SCAN", "program": "dft", "energy_above_hull_meV_per_atom": 80, "magnetic_order": "none"}, "notes_on_the_results": {"notes": ["By Löwdin's projections, Ru's d orbitals hold 7.79 electrons, and dxy + dx²−y² − (dxz + dyz)/2 − dz² is +0.36, with z along the axis of Vzz. These counts move charge from anions to cations, so they compare only between sites with like neighbours, and to about 0.03 electron. A positive imbalance makes Vzz more positive, but uneven p orbitals, which aren't counted, often outweigh it."]}, "run_times": {"this_property": ["r²SCAN single point with electric field gradients (9 atoms, 3,025 k-points): 19 s on 16 vCPUs (AMD EPYC).", "r²SCAN single point with electric field gradients (9 atoms, 1,539 k-points): 32 s on 4 vCPUs (AMD EPYC).", "r²SCAN single point (9 atoms, 735 k-points): 28 s on 4 vCPUs (AMD EPYC).", "Together these used 9.1 vCPU-minutes."]}}